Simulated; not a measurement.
{"subject": "Segregation of Zn to the coincidence interface of Cu(111) with Ta-terminated rock-salt TaN(111)", "series": ["Guests at the coincidence interface of Cu(111) with Ta-terminated rock-salt TaN(111), in which the guest changes", "Zn at the interfaces of Cu (fcc), in which the other material or the faces that meet changes"], "method": "Plane-wave PAW r²SCAN, at a cutoff of 510 eV, with no spin–orbit coupling, zero-point energy or entropy. The periodic cell has 154 sites and one guest for every 0.72 nm² of the interface, 9.1 Å from its images. Its size is fixed, and its second interface, whose atoms are held, is 14.6 Å away across the Cu. The learned potential PET-MAD proposed forms at the interface from 41 starts. r²SCAN relaxed 17 of those forms, mostly the likeliest to be lowest. The perfect crystal, in a cell of 108 sites, was searched likewise. The starts had the guest both on sites and in holes, and an atom that it replaces goes to the perfect crystal. A guest beside a vacancy wasn't tried, and a large one may lie lower there. Nor was it tried on the sites of the TaN or inside that, where it may lie lower. Relaxations ran to 0.015 eV/Å, looser than the program's default, on 6 k-points with a Gaussian smearing of 0.25 eV. Each energy is a single point on 33 k-points, at a smearing of 0.15 eV, with a search for lower electronic states, extrapolated to no smearing. In those the program solves a few k-points and interpolates to the rest, which isn't its default, and the search's trials take a coarser mesh. The other cells' meshes are about as dense. The other methods are such single points on r²SCAN's lowest structures, scaled to their own volume of Cu: PBEsol (480 eV, lengths × 0.9964) and RPBE (480 eV, lengths × 1.0269). Neighbours are an element's atoms up to 1.25 times as far as its nearest. A segregation energy is a form's energy less that of the guest's lowest form in the perfect crystal, so a negative one means that the interface binds it. Whether the guest would dissolve or precipitate isn't tested.", "known_errors": "In our tests on 6 cases at interfaces, twice the area moved the lowest segregation energy by 0.04 eV on average (8% of the mean size, and at most 0.11 eV), and the change in the work of separation by 0.07 eV on average (8% of the mean size, and at most 0.18 eV). Harder searches on other potentials found a form over 0.05 eV lower, in the bulk or at the interface, in none of 20 random cases, and on the faces in 4 of 20. None of those tests had a compound wire or SiO2. ", "lab_check": "Too few measurements could be compared to pass or fail our segregation energies at interfaces. Against the only one, a loosely measured enthalpy at Al's interface with Al₂O₃, r²SCAN bound the guest too weakly, by 57% of the measured size.", "clean_interface": {"method": "r²SCAN", "surface_cells_of_wire_and_partner": [13, 9], "angle_between_their_shortest_lattice_vectors_deg": 13.9, "wire_strain_percent": 0, "partner_principal_strains_percent": [-2.3, -2.3], "wire_thickness_A": 14.6, "partner_thickness_A": 10.1, "wire_atoms_in_a_full_layer": 13, "wire_atoms_added_at_the_interface": 0, "wires_outer_layers": [{"atoms": 13, "spacing_from_the_partners_first_layer_A": 2.23}], "pairs_across_the_interface": {"Cu-N": {"shortest_A": 3.46}, "Cu-Ta": {"shortest_A": 2.46, "within_3.62_A": {"pairs_per_nm2": 52.8, "mean_A": 2.85}}}, "work_of_separation_J_m2": 4.08, "work_of_parting_one_layer_within_the_wire_J_m2": 2.9, "partner": "Every layer of it has distorted, by 0.15 to 0.3 Å.", "found_by": "learned potentials' searches over translations and the number of the wire's atoms, with the lowest forms relaxed in r²SCAN. The orientation and termination were chosen, and the interface was kept sharp."}, "in_the_perfect_crystal": [{"form": "in place of Cu", "r²SCAN": {"site_without_the_guest": {"neighbours": "12 Cu at a mean 2.53 Å", "Voronoi_volume_A3": 11.4}, "guest_to_neighbours_A": {"Cu": [2.54, 2.54, 2.54, 2.54, 2.54, 2.54, 2.54, 2.54, 2.54, 2.54, 2.54, 2.54]}, "guest_Voronoi_volume_A3": 11.6, "largest_move_of_the_host_A": 0.02, "guest_Bader_charge_e": 0.24}}], "at_the_interface": [{"form": "in place of Cu, 3.1 Å from the plane", "such_places_per_nm2": 1.39, "r²SCAN": {"site_without_the_guest": {"neighbours": "12 Cu at a mean 2.55 Å", "Voronoi_volume_A3": 11.7}, "guest_to_neighbours_A": {"Cu": [2.55, 2.56, 2.56, 2.56, 2.56, 2.56, 2.57, 2.57, 2.57, 2.58, 2.58, 2.58]}, "guest_Voronoi_volume_A3": 12.0, "largest_move_of_the_host_A": 0.04, "guest_Bader_charge_e": 0.23, "segregation_energy_eV": -0.07}}, {"form": "in place of Cu, 1.0 Å from the plane (the roomiest site)", "such_places_per_nm2": 1.39, "r²SCAN": {"site_without_the_guest": {"neighbours": "9 Cu at a mean 2.58 Å and 3 Ta at a mean 2.81 Å", "Voronoi_volume_A3": 12.8}, "guest_to_neighbours_A": {"Cu": [2.41, 2.47, 2.51, 2.53, 2.53, 2.54, 2.6, 2.68], "Ta": [2.78, 2.8, 2.98]}, "guest_Voronoi_volume_A3": 12.9, "largest_move_of_the_host_A": 0.05, "guest_Bader_charge_e": 0.02, "segregation_energy_eV": -0.06}}, {"form": "in place of Cu, 3.1 Å from the plane", "such_places_per_nm2": 1.39, "r²SCAN": {"site_without_the_guest": {"neighbours": "12 Cu at a mean 2.56 Å", "Voronoi_volume_A3": 11.8}, "guest_to_neighbours_A": {"Cu": [2.46, 2.51, 2.51, 2.52, 2.56, 2.57, 2.59, 2.6, 2.62, 2.62, 2.64, 2.68]}, "guest_Voronoi_volume_A3": 12.0, "largest_move_of_the_host_A": 0.05, "guest_Bader_charge_e": 0.23, "segregation_energy_eV": -0.05}}, {"form": "in place of Cu, 3.1 Å from the plane", "such_places_per_nm2": 1.39, "r²SCAN": {"site_without_the_guest": {"neighbours": "12 Cu at a mean 2.56 Å", "Voronoi_volume_A3": 11.8}, "guest_to_neighbours_A": {"Cu": [2.46, 2.51, 2.51, 2.52, 2.55, 2.57, 2.59, 2.6, 2.61, 2.64, 2.64, 2.68]}, "guest_Voronoi_volume_A3": 12.0, "largest_move_of_the_host_A": 0.05, "guest_Bader_charge_e": 0.23, "segregation_energy_eV": -0.05}}, {"form": "in place of Cu, 3.2 Å from the plane", "such_places_per_nm2": 1.39, "r²SCAN": {"site_without_the_guest": {"neighbours": "12 Cu at a mean 2.54 Å", "Voronoi_volume_A3": 11.5}, "guest_to_neighbours_A": {"Cu": [2.49, 2.49, 2.49, 2.51, 2.52, 2.56, 2.56, 2.58, 2.58, 2.58, 2.6, 2.69]}, "guest_Voronoi_volume_A3": 11.7, "largest_move_of_the_host_A": 0.05, "guest_Bader_charge_e": 0.22, "segregation_energy_eV": -0.05}}, {"form": "in place of Cu, 3.2 Å from the plane", "such_places_per_nm2": 1.39, "r²SCAN": {"site_without_the_guest": {"neighbours": "12 Cu at a mean 2.54 Å", "Voronoi_volume_A3": 11.5}, "guest_to_neighbours_A": {"Cu": [2.48, 2.49, 2.49, 2.51, 2.54, 2.55, 2.55, 2.58, 2.59, 2.59, 2.61, 2.7]}, "guest_Voronoi_volume_A3": 11.8, "largest_move_of_the_host_A": 0.03, "guest_Bader_charge_e": 0.22, "segregation_energy_eV": -0.04}}, {"form": "in place of Cu, 1.6 Å from the plane (the tightest site)", "such_places_per_nm2": 1.39, "r²SCAN": {"site_without_the_guest": {"neighbours": "9 Cu at a mean 2.43 Å and 1 Ta at a mean 2.46 Å", "Voronoi_volume_A3": 11.0}, "guest_to_neighbours_A": {"Cu": [2.35, 2.35, 2.36, 2.48, 2.49, 2.49, 2.49, 2.5, 2.52], "Ta": [2.54]}, "guest_Voronoi_volume_A3": 11.2, "largest_move_of_the_host_A": 0.04, "guest_Bader_charge_e": 0.02, "segregation_energy_eV": 0.08}}], "lowest_form": {"segregation_energy_eV": {"r²SCAN": -0.07, "PBEsol": -0.07, "RPBE": -0.08}, "agreement": "The methods agree on the sign. In r²SCAN, PBEsol and RPBE the interface binds the guest. They span 0.01 eV, or 12% of the largest."}, "cohesion": {"method": "The cell is parted between its two materials by 13 Å of vacuum, with a dipole correction, and relaxed. The change in the work of separation is the guest's energy on the faces less that in its lowest form at the interface (Rice and Wang's measure), so a positive one strengthens it and a negative one embrittles it. This is ideal brittle parting, with no plasticity, and it matters only as far as the guest gathers there. r²SCAN relaxed 5 of the potential's forms on the faces. The two materials stay joined at the cell's second interface.", "lab_check": "This sort missed its lab check, of the sign of a guest's effect on adhesion. With the guest in the lowest form that counted on either face, r²SCAN (in some cases r²SCAN+rVV10) had the right sign in 12 of 13 cases where it lowers a measured adhesion, and in 6 of 11 where it raises one (3 of 11 before we found values on oxides' faces unsound, and stopped counting them). With the guest kept on the wire's face those were 9 of 13 and 9 of 11. Most of the measurements are loose, and a bare face can be far more reactive than a real one.", "doubts": ["Some of these results are doubtful; see the notes after them."], "with_the_guest_on_the_face_of_the_wire": {"form": "in place of Cu, 0.1 Å beyond the outermost plane of the face of Cu", "r²SCAN": {"site_without_the_guest": {"neighbours": "9 Cu at a mean 2.52 Å"}, "guest_to_neighbours_A": {"Cu": [2.54, 2.54, 2.54, 2.54, 2.54, 2.54, 2.63, 2.63, 2.63]}, "largest_move_of_the_host_A": 0.06, "guest_Bader_charge_e": 0.19, "change_in_work_function_eV": -0.01, "segregation_energy_eV": -0.25}, "change_in_work_of_separation_eV_per_guest": {"r²SCAN": -0.18, "PBEsol": -0.19, "RPBE": -0.13}}, "with_the_guest_on_the_face_of_the_other_material": {"form": "added, 1.9 Å beyond the outermost plane of the face of TaN", "r²SCAN": {"guest_to_neighbours_A": {"Ta": [2.66, 2.68, 2.69]}, "largest_move_of_the_host_A": 0.05, "guest_Bader_charge_e": -0.34, "change_in_work_function_eV": -0.47}}, "notes_on_the_results": {"doubts": ["The clean Cu parts more easily within itself, so this isn't where the joint would break, and its own atoms may also gain by staying on the other face."]}}, "structure": {"about": "The lowest form at the interface, relaxed in r²SCAN, in Å, from the guest outwards. The interface is normal to z.", "cell": [[8.849, 2.19, 0.0], [-6.321, 6.569, 0.0], [-0.134, -0.083, 24.787]], "atoms": "Zn 0.00 0.00 0.00; Cu -1.18 -0.87 2.09; Cu 2.56 0.04 -0.02; Cu -1.32 2.19 -0.02; Cu -1.24 -2.24 -0.02; Cu 1.34 -0.60 2.10; Cu -0.17 1.47 2.09; Cu 1.20 2.27 -0.10; Cu 1.37 -2.17 -0.11; Cu -2.57 -0.10 -0.10; Cu -1.27 0.73 -2.12; Cu 1.27 0.73 -2.12; Cu 0.00 -1.46 -2.12; Cu 2.26 1.74 2.02; Cu 0.39 -2.86 1.99; Cu -2.67 1.10 2.01; Cu -2.52 -1.48 -2.17; Cu -0.02 2.93 -2.16; Cu 2.55 -1.44 -2.17; Ta 0.00 0.03 4.28; Cu -3.75 2.17 -0.26; Cu 3.71 -0.89 2.11; Cu -1.10 3.67 2.11; Cu -2.64 -2.78 2.11; Cu 3.83 -2.19 -0.08; Cu 1.27 -3.63 -2.23; Cu -3.78 0.71 -2.23; Cu 1.27 -0.72 -4.20; Cu 0.01 1.46 -4.20; Cu -1.25 -0.72 -4.21; Cu -2.50 2.94 -2.21; Cu -1.29 -3.64 -2.21; Cu 2.50 2.92 -2.24; Cu 3.80 0.70 -2.22; Cu 2.80 -3.21 1.97; Cu 1.37 4.03 2.00; Cu -4.21 -0.83 1.97; Cu 5.04 -0.04 -0.08; Cu -5.10 -0.04 -0.27; Ta -2.90 -0.68 4.18; Cu -2.51 1.47 -4.24; Cu -0.01 -2.90 -4.24; Cu 2.52 1.45 -4.24; Ta -0.87 -2.87 4.20; Ta 2.08 -2.15 4.23; Ta 0.80 2.86 4.24; Ta 2.89 0.67 4.25; Ta -2.08 2.23 4.24; Cu -5.07 1.44 1.57; Cu 5.06 -1.46 -2.20; Cu 2.54 -2.90 -4.26; Cu -3.78 -0.74 -4.26; Cu 1.25 3.66 -4.26; Cu -2.53 -2.92 -4.29; Cu -1.25 3.66 -4.29; Cu 3.80 -0.73 -4.29; N -1.28 -1.21 5.53; N 1.60 -0.53 5.66; N -0.48 1.65 5.66; Cu 0.01 0.01 -6.29; N 2.59 2.50 5.37; N 0.82 -3.44 5.47; N -3.44 0.99 5.47; Ta -5.05 1.51 4.03; Cu 6.30 -2.16 -0.07; Cu -6.34 2.24 -0.25; Cu 1.27 -2.15 -6.28; Cu -2.49 0.00 -6.29; Cu -5.05 1.46 -4.26; Cu 1.25 2.18 -6.30; Cu -1.22 2.19 -6.32; Cu 2.52 -0.01 -6.32; Cu -1.26 -2.16 -6.33; Ta 5.03 -1.47 4.40; Ta 1.37 1.32 6.87; Ta -1.87 0.35 6.91; Ta 0.27 -1.86 6.91; N 4.67 0.39 5.43; N 3.62 -2.79 5.62; Ta 3.43 -0.93 6.71; Ta -0.86 3.49 6.70; Cu -3.76 2.20 -6.27; Ta -2.58 -2.45 6.85; Cu 3.80 -2.18 -6.38; N 0.00 0.02 7.90; Cu -5.06 -0.01 -6.28; Cu 5.06 0.00 -6.38; Ta -4.70 -0.23 6.86; Ta -3.98 2.52 6.92; Cu 0.03 -1.42 -8.39; Cu -1.23 0.71 -8.39; N 2.11 -2.15 7.97; Cu 1.24 0.74 -8.40; N -2.08 2.21 7.98; N 0.65 2.94 8.15; N 2.93 0.55 8.19; N -1.01 -3.08 8.30; N -3.13 -0.88 8.32; Cu -2.56 -1.42 -8.46; Cu 2.54 -1.50 -8.47; Cu 0.06 2.94 -8.48; N 6.86 -1.94 5.48; Cu 1.32 -3.60 -8.25; Cu -3.78 0.69 -8.25; Cu 2.50 2.95 -8.27; Cu -2.43 2.86 -8.38; Cu -6.33 2.22 -6.28; Cu 3.70 0.70 -8.39; Cu -1.23 -3.54 -8.40; Cu 6.33 -2.18 -6.39; Ta -1.25 -1.19 9.38; Ta 1.46 -0.61 9.42; Ta -0.55 1.51 9.42; N 4.95 -1.54 8.21; Ta -6.72 1.89 6.86; Ta 2.30 2.24 9.42; N -5.21 1.31 8.39; Cu 5.07 -1.45 -8.49; Ta 0.85 -3.40 9.42; Ta -3.37 1.00 9.43; Ta 3.57 -2.87 9.42; Ta 4.47 0.11 9.62; Cu -1.16 -0.86 -10.56; Cu 1.37 -0.57 -10.57; Cu -0.15 1.46 -10.58; Cu -2.62 1.07 -10.44; Cu 0.40 -2.79 -10.47; Cu 2.26 1.75 -10.48; N 1.14 1.07 10.84; N -1.86 0.38 10.83; N 0.27 -1.88 10.83; Cu -2.60 -2.78 -10.58; N -1.03 3.21 10.74; N -2.56 -2.45 10.69; N 3.15 -1.15 10.75; Cu -1.09 3.66 -10.60; Cu 3.74 -0.87 -10.60; Cu 2.81 -3.20 -10.46; Cu -4.18 -0.79 -10.47; Cu 1.41 4.02 -10.50; Cu -5.03 1.50 -10.10; N -4.74 -0.27 10.72; Ta 6.60 -2.09 9.60; N -3.98 2.52 10.88; Ta -0.14 -0.13 11.99; Ta 0.70 2.81 12.05; Ta 2.89 0.61 12.06; Ta 1.98 -2.28 12.10; Ta -2.24 2.12 12.11; Ta -3.08 -0.89 12.09; Ta -1.04 -3.09 12.09; N -6.78 1.84 10.72; Ta 4.94 -1.56 11.96; Ta -5.24 1.29 12.21"}, "run_times": ["relaxations with the learned potential PET-MAD, which propose the guest's sites, 3 runs (108 to 154 atoms): 155 to 221 s each on 16 vCPUs (AMD EPYC).", "r²SCAN relaxation, 4 runs (108 to 109 atoms): 95 to 672 s each on 8 vCPUs (AMD EPYC, Intel Xeon).", "r²SCAN single point, with a search for lower electronic states, in the DFT code, 4 runs (108 to 154 atoms): 36 to 99 s each on one H200.", "PBEsol stresses of the perfect crystal, for its lattice, in the DFT code (1 atoms): 4 s on 16 vCPUs (AMD EPYC).", "PBEsol single point, with a search for lower electronic states, in the DFT code, 3 runs (108 to 154 atoms): 22 to 44 s each on one H200.", "RPBE stresses of the perfect crystal, for its lattice, in the DFT code (1 atoms): 5 s on 16 vCPUs (AMD EPYC).", "RPBE single point, with a search for lower electronic states, in the DFT code, 2 runs (108 to 154 atoms): 23 to 50 s each on one H200.", "RPBE single point, with a search for lower electronic states, in the DFT code, 5 runs (108 to 155 atoms): 30 to 59 s each on one H100.", "r²SCAN relaxation, in which at least one calculation stopped for want of memory: 222 s on 8 vCPUs (AMD EPYC).", "r²SCAN relaxation, 19 runs (154 atoms): 284 to 1,429 s each on 16 vCPUs (AMD EPYC, AMD EPYC 9755, Intel Xeon, Intel Xeon 6975P-C).", "r²SCAN single point, with a search for lower electronic states, in the DFT code, 7 runs (154 atoms): 2,074 to 3,078 s each on 16 vCPUs (Intel Xeon).", "PBEsol single point, with a search for lower electronic states, in the DFT code, 4 runs (154 to 155 atoms): 38 to 51 s each on one H100.", "PBEsol single point, with a search for lower electronic states, in the DFT code (154 atoms): 705 s on 16 vCPUs (AMD EPYC).", "RPBE single point, with a search for lower electronic states, in the DFT code (154 atoms): 667 s on 16 vCPUs (AMD EPYC).", "r²SCAN relaxation (154 atoms): 34 s on one H200.", "r²SCAN relaxation, 6 runs (154 to 155 atoms): 23 to 41 s each on one H100.", "r²SCAN single point, with a search for lower electronic states, in the DFT code, 3 runs (154 to 155 atoms): 100 to 103 s each on one H100."]}